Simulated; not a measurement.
{"formula": "C8H16N4O2", "space_group": "P2_1/c", "property": "relaxed structure and formation energy", "method": {"name": "r²SCAN+rVV10", "program": "dft", "known_error": "On molecular and organic crystals with hydrogen in our tests, none with a Hubbard U, it put 14 formation energies 0.1 eV per atom below their measured enthalpies, and made volumes 5% too small, on average. Its competing phases and elements may have used any of our builds. Put on one zero, their energies agreed within 0.13 meV per atom in nine of ten, but about one magnetic run in fifty ended in another state."}, "notes": ["A learned potential took the relaxation's first steps, and DFT finished it. No distortion of lower symmetry was looked for, except any that an order of spins or orbitals brings, so the crystal may be unstable against one.", "The hull is built from a list of measured and predicted phases of these elements, in the same method. Most of those were relaxed by a learned potential and then loosely by DFT, which in a few left the potential's cell as it was.", "The formation energy leaves out zero-point energy, which matters with so much hydrogen, and in our tests those of compounds rich in N–H bonds lay 0.06 to 0.19 eV per atom below their measured enthalpies.", "The cohesive energy is relative to free atoms, and not to free molecules.", "An organic compound can lie far above the hull and still keep, since its bonds change only over high barriers.", "The groups are judged by their atoms' distances, and leave out bonds to metals.", "A label such as C1 counts that element's sites, in the structure's order.", "The formation energy is relative to graphite, H₂ molecules, O₂ molecules and N₂ molecules.", "In a crystal of molecules, the gap in r²SCAN+rVV10 was typically 35 to 45% narrower than by G₀W₀ in our tests."], "structure": {"cell": {"a": 9.67, "b": 6.339, "c": 7.732, "beta": 112.16}, "sites": [["C", "4e", 0.0928, 0.0048, 0.2661], ["C", "4e", 0.2168, 0.1663, 0.339], ["C", "4e", 0.2655, 0.7369, 0.286], ["C", "4e", 0.3936, 0.607, 0.8562], ["H", "4e", -0.0073, 0.0773, 0.1657], ["H", "4e", 0.068, 0.5619, 0.8825], ["H", "4e", 0.1873, 0.213, 0.92], ["H", "4e", 0.2335, 0.245, 0.2209], ["H", "4e", 0.2487, 0.6642, 0.4059], ["H", "4e", 0.2911, 0.6149, 0.2029], ["H", "4e", 0.4145, 0.5365, 0.7377], ["H", "4e", 0.489, 0.2243, 0.9135], ["O", "4e", 0.1326, 0.6608, 0.6683], ["N", "4e", 0.3532, 0.0616, 0.4595], ["N", "4e", 0.4714, 0.2141, 0.5265]], "relaxed_in": "r²SCAN+rVV10", "before_relaxation": {"source": "a measured one from the Crystallography Open Database", "space_group": "P2_1/c", "cell": {"a": 9.789, "b": 6.441, "c": 7.862, "beta": 112.18}, "sites": [["C", "4e", 0.097, 0.005, 0.2656], ["C", "4e", 0.2195, 0.1644, 0.3386], ["C", "4e", 0.2682, 0.7406, 0.2865], ["C", "4e", 0.3949, 0.6053, 0.8569], ["H", "4e", 0.0061, 0.0738, 0.1818], ["H", "4e", 0.0761, 0.5549, 0.8692], ["H", "4e", 0.191, 0.2268, 0.9079], ["H", "4e", 0.2368, 0.2314, 0.2352], ["H", "4e", 0.2514, 0.6774, 0.3917], ["H", "4e", 0.294, 0.6282, 0.218], ["H", "4e", 0.4114, 0.5422, 0.75], ["H", "4e", 0.4841, 0.2363, 0.9265], ["O", "4e", 0.1369, 0.6581, 0.6691], ["N", "4e", 0.354, 0.0597, 0.4591], ["N", "4e", 0.4714, 0.2118, 0.5267]]}}, "values": {"formation_energy_eV_per_atom": -0.146, "energy_above_hull_meV_per_atom": 266, "cohesive_energy_eV_per_atom": 4.28, "band_gap_eV": 4.97, "gap_is_direct": true, "least_direct_gap_eV": 4.97, "density_g_per_cm3": 1.52, "volume_Å3_per_atom": 7.32, "magnetic_order": "none", "covalent_groups_of_non_metals_per_formula_unit": {"C8H16N4O2": 1}, "dimensions_of_bonding": 0, "is_polar": false, "nearest_neighbours_Å": {"H–N": 1.03, "C–H": 1.09, "C–O": 1.42, "N–N": 1.44}, "neighbours": {"C1 and C3": "2 H at 1.09 to 1.10 Å (110° apart), 1 O at 1.42 to 1.43 Å and 1 C at 1.51 to 1.52 Å (O–C–C 111°)", "C2": "2 H at 1.09 and 1.10 Å (108° apart), 1 N at 1.46 Å and 1 C at 1.51 Å (N–C–C 109°)", "C4": "1 H at 1.10 Å, 2 N at 1.45 and 1.47 Å and 1 C at 1.52 Å", "H1, H2, H3, H4, H5, H6 and H7": "1 C at 1.09 to 1.10 Å", "H8": "1 N at 1.03 Å, facing 1 N at 2.93 Å (N–H···N 156°, beyond van der Waals contact)", "O": "2 C at 1.42 and 1.43 Å (111° apart)", "N1": "1 N at 1.44 Å and 2 C at 1.46 and 1.47 Å", "N2": "1 H at 1.03 Å, 1 N at 1.44 Å and 1 C at 1.45 Å (N–N–C 109°)"}, "lowest_mixture_of_other_formulas": [{"formula": "NH3·H2O", "space_group": "Pbca", "share_of_atoms": 0.467, "formation_energy_eV_per_atom": -0.675}, {"formula": "NH3", "space_group": "P2_13", "share_of_atoms": 0.267, "formation_energy_eV_per_atom": -0.365, "structure_is_from": "the Materials Project"}, {"formula": "C", "share_of_atoms": 0.267}], "energy_above_that_mixture_meV_per_atom": 266}, "measured": ["Measured at 100 K: a = 9.789 Å, b = 6.441 Å, c = 7.862 Å and β = 112.18° (Owczarek et al., CrystEngComm, 2014; COD 7216389). The relaxed volume is 4.4% smaller. In the measured cell, the relaxed fractional coordinates put every atom but H within 0.05 Å of its measured place, and every H within 0.16 Å. A measured place of H is often rough, above all where it was found with X-rays, which hardly see H and put it too near the atom that it is bonded to.", "Measured: volume 8.39 Å³/atom (298 K, diffraction)."], "notes_on_the_results": {"notes": ["The strongest bonds, judged by their lengths, form separate C₈H₁₆O₂N₄ groups, and the shortest contact between those is H–H at 2.12 Å. Between atoms other than H it is C–O at 3.22 Å.", "Another structure of this formula, a measured one (COD 2218069) in space group Pnma, made of separate C₄H₈ON₂ molecules, lies 180 meV per atom below the crystal. That structure has a formation energy of −0.326 eV per atom and 7.6 Å³ per atom, and is listed with 60 atoms in its primitive cell. On its own mesh of k-points, that structure's gap is 5.1 eV in r²SCAN+rVV10.", "No moments survive from a start with parallel spins.", "The band gap is direct, at Γ."]}, "run_times": {"relaxation_and_ground_state": ["The learned potential PET-MAD, first guess at the structure, which DFT may not use (60 atoms): 25 s on 4 vCPUs (Intel Xeon).", "r²SCAN+rVV10 single point (60 atoms, 24 k-points, spin-polarised): 39 s on 16 vCPUs (Intel Xeon).", "r²SCAN+rVV10 relaxation, 2 runs (60 atoms): 25 s (100 k-points, 2 steps) and 32 s (24 k-points, 14 steps) on 16 vCPUs (Intel Xeon).", "r²SCAN+rVV10 single point with band energies, 2 runs (60 atoms, 24 k-points): 10 s (bands at 5 k-points) and 52 s (bands at 70 k-points) on 16 vCPUs (Intel Xeon).", "Together these used 44 vCPU-minutes."]}}